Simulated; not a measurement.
{"what": "Modifying a surface, as before an etch: added Cl, on bare AlN(10-10)", "coverage": "2 Cl atoms in the cell, which is 2.2 per nm², or 1/3 for each (1×1) cell of the unreconstructed face", "series": "The coverage changes, through 2, 4, 6, 8 and 12 in the cell.", "method": "Plane-wave PAW DFT in our DFT code, with a smooth cutoff centred on 570 eV, a Γ-centred 2×2 mesh, a dipole correction, and Gaussian smearing of 0.02 eV, extrapolated to zero. Slabs and gases were relaxed in r²SCAN+rVV10. RPBE, rev-vdW-DF2 and HSE06 are single points on the r²SCAN+rVV10 structures and lattice, and of those only rev-vdW-DF2 has dispersion. The cell keeps the untreated lattice, so a modified layer can be strained. Energies have no zero-point, thermal or spin–orbit terms, and none is a barrier. Each slab's energy had a search for lower electronic states, spin-polarised ones included (a lighter one in HSE06). Each gas is the lowest of a few shapes, in each functional's own lowest spin, which needn't be the measured ground state.", "starting_surface": "Al₄₈N₄₈, over 92.6 Å². The slab was cut from the bulk crystal, with 4 bilayers and a bare, relaxed back. The lowest 2 are held.", "search": "Basin hopping with short anneals, on the learned potentials PET-MAD-XS and PET-MAD-S (1.6), which have no spin, tried 6,884 structures, with the added atoms on the surface, in its bonds and beneath it. The lowest structures on like materials, at a neighbouring coverage (after a further search) and with other added elements were also tried here, first on a learned potential. The surface's own atoms could move, but none was added or lost. A structure didn't count if a molecule had come off, if two like added atoms had bonded, if one lay among the held atoms, or if it stood over 6 Å above the starting top. DFT calculated 9 of them and relaxed 5, with PET-MAD-S choosing the optimiser's steps. DFT ranked them without spin, apart from the few that had a search for lower states, and then tried 4 of the others again with spin. The lowest in this cell needn't be the real surface's form, nor one that it can reach.", "known_errors": "This surface's values haven't been checked against measurements. On elemental metals, r²SCAN+rVV10 overbound 14 measured adatoms by a mean 12% of their bonds (0.41 eV), and RPBE erred by 5%. Against nine measured enthalpies of reactions among main-group gases, the bare electronic energies were off by a mean 2% (0.16 eV) in r²SCAN+rVV10, 8% in RPBE, 5% in rev-vdW-DF2 and 2% in HSE06. Against four of tungsten's fluorides, which also lack spin–orbit coupling, r²SCAN+rVV10 overbound by a mean 7% (0.9 eV). Removal energies haven't been checked against measurements, and aren't etch rates. They can jump by several eV between coverages, with how well the hole heals. Of about 1,600 whose remaining atoms another calculation also reached, a fifth were over 10% lower with the rest in its lowest known form. RPBE's removal energies can be far below the others'. In one test each on Si, TiN and HfO₂, relaxing the slabs in RPBE at its own volume raised them by 1, 5 and 19% (up to 0.65 eV), which closed under a fifth of that difference. A second search, twice as hard and from another seed, ended over 0.05 eV a cell above or below the first in 3 of 78 plain overlayers, and in 33 of 76 rebuilt layers. Those 33 differed by a median 3% of the mean reaction energy (0.04 eV), and four by over 10%. On the same structures and one k-point, VASP differed from our DFT code by a mean 0.7% in both 173 reaction energies (0.01 eV) and 100 removal energies (0.03 eV).", "lowest_structure_in_r²SCAN+rVV10": "The added atoms lie on the surface, and break none of its back bonds.", "reaction_energies_eV (negative is downhill)": [{"reaction": "1/2 Cl₂(g) → Cl(surface)", "mean_from_the_starting_surface": {"r²SCAN+rVV10": -2.1, "RPBE": -1.52, "rev-vdW-DF2": -1.73, "HSE06": -1.77}, "methods_on_its_sign": "they agree"}, {"reaction": "Cl(g) → Cl(surface)", "mean_from_the_starting_surface": {"r²SCAN+rVV10": -3.41, "RPBE": -2.82, "rev-vdW-DF2": -3.15, "HSE06": -3.07}, "methods_on_its_sign": "they agree"}, {"reaction": "HCl(g) → Cl(surface) + 1/2 H₂(g)", "mean_from_the_starting_surface": {"r²SCAN+rVV10": -1.14, "RPBE": -0.62, "rev-vdW-DF2": -0.87, "HSE06": -0.79}, "methods_on_its_sign": "they agree"}], "the_modified_layer": {"about": "All in r²SCAN+rVV10, as means over each group. For the surface's own atoms, two numbers are the values before and after the modification. Bonds are judged by distance. A back bond joins two of the starting surface's atoms, other than H and terminal groups, and counts as broken once it's 25% longer or another atom has gone into it. ICOHP (more negative for a stronger covalent bond, and not a bond energy) and the bond order ICOBI come from our DFT code's own, still provisional projection, and compare only between bonds of the same elements. Bader's charges are left out where their basins are in doubt. Löwdin's depend on the projection, and show only trends.", "added_atoms": [{"atoms": "2 Cl, bonded to 1 Al", "height_over_those_Å": 2.04, "Bader_charge_e": -0.82, "Löwdin_charge_e": -0.28, "Cl–Al": {"length_Å": 2.126, "ICOHP_eV": -7.39, "ICOBI": 0.85}}], "lowest_and_highest_added_atom_over_the_starting_top_Å": [2.08, 2.08], "mean_distance_to_the_nearest_like_added_atom_Å": {"Cl": 4.97}, "the_surface's_atoms": [{"atoms": "2 Al, bonded to 1 Cl of the added atoms", "rise_Å": 0.25, "Bader_charge_e": [2.43, 2.5], "change_of_Löwdin_charge_e": -0.11, "back_bonds_an_atom": {"before": 3.0, "kept": 3.0}, "kept_back_bonds": {"to": "N", "length_Å": [1.81, 1.876], "ICOHP_eV": [-6.41, -5.5], "ICOBI": [0.776, 0.584]}}], "broken_back_bonds_in_the_cell": 0, "the_cell's_net_and_summed_absolute_moments_μB": {"after": [2.0, 2.0]}}, "levels_eV": {"about": "The edges are the highest filled and lowest empty levels on the mesh, from the vacuum over the top face. The whole slab's are often states of its untreated back, so the upper half's take only levels with a third or more of their weight above about the starting slab's middle, and can jump by 1 eV or more as a level crosses that share. They are a thin slab's, which may be surface states, and aren't the bulk's ionisation energy or electron affinity.", "edges": {"r²SCAN+rVV10": {"before": {"whole_slab": [-5.83, -2.68], "upper_half": [-5.83, -2.68]}, "after": {"whole_slab": [-6.95, -5.75], "upper_half": [-6.95, -5.75]}}, "HSE06": {"before": {"whole_slab": [-6.3, -2.43], "upper_half": [-6.3, -2.43]}, "after": {"whole_slab": [-7.49, -5.3], "upper_half": [-7.49, -5.3]}}}, "rise_of_the_vacuum_level_over_the_held_atoms'_potential": {"r²SCAN+rVV10": 1.13, "RPBE": 1.16, "rev-vdW-DF2": 1.08, "HSE06": 1.2}}, "other_structures": {"others_that_r²SCAN+rVV10_relaxed_to_within_0.01_to_0.2_eV_a_cell": 0, "some_with_other_sites_or_bonds (which needn't be the next lowest)": [{"r²SCAN+rVV10_energy_above_this_one_eV_a_cell": 0.44, "added_atoms": "1 Cl bonded to 1 Al; 1 Cl bonded to 1 Al and 1 N. Broken bonds of the surface's own: 0."}, {"r²SCAN+rVV10_energy_above_this_one_eV_a_cell": 1.04, "added_atoms": "1 Cl bonded to 1 Al; 1 Cl bonded to 1 Al and 1 N. Broken bonds of the surface's own: 1. New ones: 1."}]}, "structure": {"about": "Relaxed in r²SCAN+rVV10, in Cartesian Å, and without its 48 deepest atoms.", "cell": [[10.556, 0.0, 0.0], [-4.685, 8.773, 0.0], [0.0, 0.0, 28.0]], "added": ["Cl 0.90 8.20 12.94", "Cl 3.24 3.82 12.94"], "others": ["Al 0.61 8.75 10.91", "Al 2.95 4.36 10.90", "N -0.68 4.58 10.86", "N 4.79 7.50 10.86", "N 7.13 3.12 10.86", "N 1.66 0.19 10.86", "Al -2.19 7.42 10.69", "Al 7.95 1.56 10.69", "Al 0.15 3.04 10.69", "Al 5.61 5.95 10.69", "N 4.42 1.61 10.65", "N 2.08 5.99 10.65", "Al -2.33 4.37 10.11", "Al -4.67 8.75 10.11", "N -3.23 6.05 10.04", "N -0.89 1.66 10.04", "Al 5.53 2.97 10.04", "Al 0.33 5.82 10.04", "Al 3.19 7.35 10.04", "Al 2.67 1.44 10.04", "N -0.49 7.51 10.01", "N 6.93 0.20 10.01", "N 4.58 4.59 10.01", "N 1.85 3.13 10.00", "N -2.07 3.88 8.22", "N -4.41 8.26 8.22", "N 5.75 2.41 8.21", "N 3.40 6.80 8.21", "N 0.67 5.34 8.21", "N 3.01 0.95 8.21", "Al -0.77 8.06 8.20", "Al 6.63 0.74 8.20", "Al 4.29 5.13 8.20", "Al 1.57 3.67 8.20", "Al -3.52 6.60 8.19", "Al -1.18 2.21 8.19", "Al 6.85 3.67 7.34", "Al -0.98 5.12 7.34", "Al 4.50 8.05 7.34", "Al 1.36 0.73 7.34", "Al 4.10 2.20 7.34", "Al 1.76 6.59 7.34", "N 5.94 5.34 7.33", "N 8.29 0.95 7.33", "N -1.87 6.80 7.33", "N 0.47 2.41 7.33", "N 0.87 8.26 7.32", "N 3.21 3.87 7.32"]}, "run_times": ["r²SCAN+rVV10 relaxation of the starting surface in our DFT code, with other functionals' single points (96 atoms): 544 s on 16 vCPUs (Intel Xeon).", "r²SCAN+rVV10 relaxations of a gas in our DFT code, with other functionals' single points, 4 runs (1 to 2 atoms): 29 to 291 s each on 8 vCPUs (AMD EPYC).", "relaxations with the treatment undone, on the learned potential PET-MAD-S (1.6): 23 s on 16 vCPUs (Intel Xeon).", "HSE06 single points in our DFT code, from r²SCAN+rVV10's states (96 atoms): 525 s on 32 vCPUs (AMD EPYC 9755).", "basin hopping on the learned potentials PET-MAD-XS and PET-MAD-S (1.6), 3 runs (98 atoms): 833 to 1,274 s each on 16 vCPUs (AMD EPYC).", "r²SCAN+rVV10 relaxations of a coverage's candidates in our DFT code, with other functionals' single points, 2 runs (98 atoms): 516 to 2,165 s each on 16 vCPUs (AMD EPYC, Intel Xeon 6975P-C).", "relaxations with a learned potential, and not DFT, 2 runs (98 atoms): 1 s each on one shared H100.", "a look for atoms to remove, on the learned potential PET-MAD-S (1.6): 1 s on 16 vCPUs (Intel Xeon 6975P-C).", "HSE06 single points in our DFT code, from r²SCAN+rVV10's states (98 atoms): 36 s on one H100."]}